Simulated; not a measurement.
{"formula": "VAuAl", "space_group": "P4/nmm", "property": "Bader charges", "method": {"name": "r²SCAN, with Bader's analysis of the density", "program": "our DFT code", "known_error": "In our tests on over 100 crystals, our DFT code's and VASP's mean charges of an element differed by 0.01 e in the median, and by about 0.3 e at most, in perchlorates, where our DFT code's match a calculation with all the electrons."}, "notes": ["A Bader charge is not an oxidation state: in a salt it's usually smaller, and in an alloy it also counts how the atoms share the space.", "Our own script averages the atoms' charges, and gives any maximum of the density on a bond between two like atoms of a non-metal or metalloid to those atoms.", "Electrons between the atoms, as in an electride, count as an atom's unless the density has a maximum there.", "The values leave out spin–orbit coupling."], "caution": "The crystal's structure or ground state is in some doubt; see the notes after the results.", "structure": {"origin_choice": 2, "cell": {"a": 3.202, "c": 8.977}, "sites": [["V", "2c", 0.25, 0.25, 0.0625], ["Au", "2c", 0.25, 0.25, 0.3878], ["Al", "2c", 0.25, 0.25, 0.7635]], "relaxed_in": "r²SCAN", "starting_structure": "a calculated one from the Alexandria database"}, "values": {"mean_charges_e": {"V": 0.18, "Au": -1.35, "Al": 1.18}, "mean_basin_volumes_Å3": {"V": 13.3, "Au": 23.3, "Al": 9.4}}, "ground_state": {"method": "r²SCAN", "program": "our DFT code", "energy_above_hull_meV_per_atom": 67, "magnetic_order": "antiferromagnetic"}, "notes_on_the_results": {"notes": ["The remaining notes are on the crystal's structure and ground state.", "The crystal lies 67 meV per atom above another structure of this formula, one from our own calculations in space group P6_3/mmc.", "Only some starts reach its moments, and DFT often gives such a metal moments that the real one lacks, so this one's may not be real.", "A further run with spin–orbit coupling ended with markedly other moments than the ground state's, which may or may not be the coupling's doing."]}, "run_times": {"this_property": ["Our DFT code, r²SCAN single point with Bader charges, 2 runs (6 atoms, 968 k-points, spin-polarised): 1.9 to 2.3 min each on 4 vCPUs (AMD EPYC)."]}}